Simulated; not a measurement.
{"formula": "SiTe", "space_group": "P-3m1", "property": "one free layer's structure and bands, and the energy to peel it off the crystal", "method": {"name": "r²SCAN+rVV10", "program": "dft", "known_error": "In our tests its exfoliation energies lay within the wide scatter of measurements for three crystals and 35% under the one measurement for a fourth, the gaps of 11 monolayers were on average a fifth narrower than tunnelling spectra give on a substrate (which itself narrows them), and the ionisation energies of three dichalcogenides were within 0.15 eV of the usual values on a substrate, so that with the narrow gaps their affinities came out 0.4 to 0.6 eV too large, while wide-gap BN's ionisation energy was 1.5 eV too small."}, "notes": ["Energies are for each Å² that the layer has in the crystal.", "The layer is polar, so its ionisation energies and affinities are for its lower face and then its upper one, by the heights in its structure.", "The layer's values leave out spin–orbit coupling, which can narrow a gap by several tenths of an eV, and move its edges, where they have Te states.", "The layer was relaxed with about 14 Å of vacuum between its images, keeping its symmetry, and wasn't tested for distortions or unstable vibrations. Its cell is converged to about 0.3% by its stress, with any steps made between relaxations in fixed cells.", "The space group and the ground state are the bulk crystal's, as are the sizes of the errors in the later notes, though their warnings about the method hold for the layer too."], "caution": "Some of these results are doubtful; see the notes after them.", "structure": {"free_layer": {"layer_group_in_its_standard_setting": "p3m1", "cell": {"a": 3.797, "b": 3.797, "gamma": 120.0}, "columns": ["element", "x", "y", "height_Å"], "atoms": [["Si", 0.0, 0.0, -0.759], ["Te", 0.3333, 0.6667, 0.759]], "relaxed_in": "r²SCAN+rVV10"}, "bulk_crystal": {"cell": {"a": 3.859, "c": 23.974}, "sites": [["Si", "2c", 0, 0, 0.1986], ["Si", "2d", "1/3", "2/3", 0.1347], ["Si", "2d", "1/3", "2/3", 0.4681], ["Te", "2c", 0, 0, 0.4066], ["Te", "2d", "1/3", "2/3", 0.7398], ["Te", "2d", "1/3", "2/3", 0.9269]], "relaxed_in": "r²SCAN+rVV10", "starting_structure": "a calculated one from the Alexandria database"}}, "values": {"exfoliation_energy_meV_per_Å2": 57.7, "exfoliation_energy_meV_per_atom": 372, "layer_band_gap_eV": 2.09, "layer_gap_is_direct": false, "layer_least_direct_gap_eV": 2.26, "layer_valence_top_at": "a point 0.4 of the way from Γ to K", "layer_conduction_bottom_at": "a point 0.7 of the way from Γ to M", "layer_ionisation_energy_eV": [6.06, 5.49], "layer_electron_affinity_eV": [3.98, 3.41], "layer_step_in_vacuum_level_eV": 0.57, "layer_magnetic_order": "none", "layer_thickness_between_outermost_nuclei_Å": 1.52, "layer_strain_when_freed_percent": -1.6, "layer_spacing_in_the_crystal_Å": 4.0, "shortest_contact_between_layers_Å": 2.7}, "ground_state": {"method": "r²SCAN+rVV10", "program": "dft", "energy_above_hull_meV_per_atom": 133, "magnetic_order": "none"}, "notes_on_the_results": {"notes": ["Where the edges lie is less sure than the gap, since other valleys may come close.", "The layer's gap in HSE06 isn't given, since that is set up only for a layer with a gap of its own whose two faces' vacuum levels differ by under 0.5 eV.", "In the DFT code's r²SCAN+rVV10, with no dipole correction, the layer's gap is 1.80 eV with spin–orbit coupling and 2.09 eV without. Without the dipole correction, the field of the layer's images can move both these results, so neither can be set against the 2.09 eV that it has with that correction.", "The gap with spin–orbit coupling isn't given as a value, since its run lacks a dipole correction.", "The shortest contact between the crystal's layers is Si–Si, which may be partly a chemical bond, unlike those in the van der Waals crystals of our tests.", "The remaining notes are on the crystal's structure and ground state.", "Another structure of this formula, one from Alexandria in space group Cmc2_1, lies 74 meV per atom below the crystal."]}, "run_times": {"this_property": ["r²SCAN+rVV10 single point, 11 runs (12 atoms, 588 k-points): 9 to 47 s each on 16 vCPUs (AMD EPYC), summing to 4.7 min.", "r²SCAN+rVV10 single point, 5 runs (2 atoms, cell with vacuum): from 6 s (36 k-points) to 8 s (196 k-points) on 4 vCPUs (AMD EPYC), summing to 34 s.", "r²SCAN+rVV10 relaxation in a fixed cell, 9 runs (2 atoms, 196 k-points, cell with vacuum, 4 steps): 7 to 12 s each on 4 vCPUs (AMD EPYC), summing to 89 s.", "r²SCAN+rVV10 single point with band energies, 6 runs (2 atoms, 36 k-points, cell with vacuum): from 7 s (bands at 39 k-points) to 9 s (bands at 40 k-points) on 4 vCPUs (AMD EPYC), summing to 46 s.", "r²SCAN+rVV10+SOC single point with band energies (2 atoms, 36 k-points, bands at 11 k-points, cell with vacuum): 7 s on 4 vCPUs (AMD EPYC).", "r²SCAN+rVV10+SOC single point with band energies (2 atoms, 36 k-points, with a search for the band edges over many further k-points, cell with vacuum): 7 s on 16 vCPUs (AMD EPYC).", "Together these used 88 vCPU-minutes."]}}